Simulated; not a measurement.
{"formula": "Y4PtAg3", "space_group": "P4/mmm", "property": "plasma frequency and Fermi velocity", "method": {"name": "r²SCAN", "program": "The DFT code and BoltzTraP2 26.3.1", "known_error": "In our tests on 28 metals, its plasma frequencies missed the measured ones by 13% in the median and were mostly too high, most of all in the magnets Fe and FeSn, at 1.7 and 2.6 times the measured."}, "notes": ["BoltzTraP2 interpolated the bands from 128 irreducible k-points. The sums over the Fermi surface are at 300 K, without spin–orbit coupling. The plasma frequency is Drude's, unscreened. All electrons are taken to have one mean free path λ, which isn't calculated. Correlations that make electrons heavier are left out."], "structure": {"cell": {"a": 3.577, "c": 14.441}, "sites": [["Y", "2g", 0, 0, 0.1152], ["Y", "2g", 0, 0, 0.3725], ["Pt", "1c", 0.5, 0.5, 0], ["Ag", "1d", 0.5, 0.5, 0.5], ["Ag", "2h", 0.5, 0.5, 0.2469]], "relaxed_in": "r²SCAN", "starting_structure": "a calculated one from the Alexandria database"}, "values": {"plasma_frequency_eV": 5.05, "rms_fermi_velocity_1e5_m_per_s": 6.1, "resistivity_times_mean_free_path_1e-16_ohm_m2": 12.3, "lowest_plasma_frequency_eV": 4.97, "highest_plasma_frequency_eV": 5.09, "resistivity_times_mean_free_path_along_best_axis_1e-16_ohm_m2": 11.5, "resistivity_times_mean_free_path_along_worst_axis_1e-16_ohm_m2": 14.2}, "ground_state": {"method": "r²SCAN", "program": "dft", "energy_above_hull_meV_per_atom": 19, "magnetic_order": "none"}, "notes_on_the_results": {"notes": ["The plasma frequency is 5.09 eV in the ab plane and 4.97 along c, with a root mean square of 5.05. On their own k-mesh, these sums have 0.60 states per eV and atom at the Fermi level.", "The resistivity times λ is 11.5 × 10⁻¹⁶ Ω m² in the ab plane and 14.2 along c, with a harmonic mean of 12.3."]}, "run_times": {"this_property": ["r²SCAN single point with band energies, 2 runs (8 atoms, 256 k-points): 17 s (bands at 56 k-points) and 20 s (bands at 128 k-points) on 4 vCPUs (AMD EPYC).", "r²SCAN single point with band energies (8 atoms, 256 k-points, bands at 320 k-points): 12 s on 16 vCPUs (AMD EPYC).", "BoltzTraP2, band interpolation and Boltzmann transport, 2 runs (8 atoms, 8 bands): 9 s (128 irreducible k-points) and 11 s (56 irreducible k-points) on 4 vCPUs (AMD EPYC).", "Together these used 7.0 vCPU-minutes."]}}